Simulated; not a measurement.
{"formula": "Sc3InO", "space_group": "Cm", "property": "orbital make-up of the electronic states", "method": {"name": "r²SCAN, with Löwdin's projections of the states", "program": "our DFT code", "known_error": "In our tests on 61 crystals, our DFT code and VASP agreed within 0.05 eV on a centre and 1 point on a share nine times in ten, but another choice of orbitals often changes a share by 10 to 60% of itself, and typically moves a centre by 0.1 eV, or by 0.3 for an early metal's d and 0.7 for a metal's p."}, "notes": ["Our DFT code projects the states on free atoms' orbitals, made orthogonal by Löwdin's method, and our own script averages over energy, so counts and shares are approximate.", "A shell's centre is the mean energy of the middle 80% of its filled states, over all its element's atoms, and its marks are the means around their 10% and 90% points. Its count includes its share of the bonds, so a formally empty shell has one too.", "What a shell has below the lowest energy that is counted, as in the 2s bands of N, O and F, is left out, so its count can be short.", "Energies are from the Fermi level, and states are counted down to −12 eV, or −17 for In 5s. A shell may have gaps between its marks, so its centre is a mean and needn't be a level. Weight in a distant band can pull a mark far out, and the centre too.", "Densities of states are of both spins, and are converged to about 5%, except beside narrow peaks and in dips. Those at the Fermi level are averaged over about 0.1 eV, so beside a steep edge they take in its tail.", "The rest of the states lies in shells that aren't named, such as most elements' outer s, or in no orbital, as between the atoms. Most metals' empty p shells aren't projected on, so their neighbours' counts and shares take in part of that weight.", "The d shell of Sc is wide enough to take in part of the neighbours' states, so its weight in the filled states and at the Fermi level can be too high.", "These states are calculated without spin–orbit coupling, which would split In 5p."], "caution": "The crystal's structure or ground state is in some doubt; see the notes after the results.", "structure": {"cell": {"a": 10.659, "b": 6.367, "c": 7.697, "beta": 133.25}, "sites": [["Sc", "2a", 0, 0, 0], ["Sc", "2a", 0.4327, 0, 0.338], ["Sc", "4b", 0.163, 0.2535, 0.8235], ["Sc", "4b", 0.2549, 0.2458, 0.5111], ["In", "2a", 0.5039, 0, 0.9971], ["In", "2a", 0.9303, 0, 0.3444], ["O", "2a", 0.1968, 0, 0.0114], ["O", "2a", 0.7102, 0, 0.6702]], "relaxed_in": "r²SCAN", "starting_structure": "a calculated one from the Alexandria database"}, "values": {"filled_shells": {"Sc 3d": {"electrons_per_atom": 1.7, "centre_eV": -1.87, "lower_mark_eV": -6.5, "upper_mark_eV": -0.2}, "In 5s": {"electrons_per_atom": 1.2, "centre_eV": -6.0, "lower_mark_eV": -7.4, "upper_mark_eV": -3.9}, "In 5p": {"electrons_per_atom": 2.8, "centre_eV": -2.05, "lower_mark_eV": -4.2, "upper_mark_eV": -0.9}, "O 2p": {"electrons_per_atom": 4.9, "centre_eV": -6.52, "lower_mark_eV": -7.2, "upper_mark_eV": -5.6}}, "states_at_the_fermi_level_per_eV_per_atom": 0.52, "mean_states_per_eV_per_atom_in_ranges_from_the_fermi_level": {"−1.5 to 0 eV": 0.56, "−0.3 to 0 eV": 0.65, "0 to 0.3 eV": 0.7, "0 to 1.5 eV": 0.86}, "shares_at_the_fermi_level_percent": {"Sc 3d": 84, "In 5p": 6, "O 2p": 1, "the rest": 9}, "states_at_the_fermi_level_per_eV_per_atom_of_its_element": {"Sc 3d": 0.72, "In 5s": 0.011, "In 5p": 0.15, "O 2p": 0.036}}, "ground_state": {"method": "r²SCAN", "program": "our DFT code", "energy_above_hull_meV_per_atom": 90, "magnetic_order": "ferromagnetic", "kind_of_order_is_decided_in_this_method": false}, "notes_on_the_results": {"notes": ["Within 1.5 eV of the Fermi level the density of states, per eV and atom and averaged over about 0.1 eV, is highest (1.13) at +1.30 eV. Within 1.5 eV of the Fermi level it is lowest (0.26) at −1.05 eV.", "The remaining notes are on the crystal's structure and ground state.", "The crystal lies 90 meV per atom above another structure of this formula, one from OQMD in space group Pm-3m.", "The magnetic order is undecided, since the lowest states are too close to rank with confidence. DFT often gives a metal weak moments that the real one lacks, so this one's may not be real."]}, "run_times": {"this_property": ["Our DFT code, r²SCAN single point with density of states (10 atoms, 7×7×7 k-mesh, 14×14×14 k-mesh for the density of states, spin-polarised): 9.2 min on 16 vCPUs (Intel Xeon)."]}}